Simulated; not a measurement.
{"formula": "Sc2GeTe4", "space_group": "C2/m", "property": "band gap under pressure", "method": {"name": "r²SCAN+rVV10, from cells of slightly less and more volume with the shape and atoms relaxed, at 0 K", "program": "dft", "known_error": "In our tests of r²SCAN on nine mostly stiff crystals without moments, the gap's dE/d ln V was on average 1.0 eV from the measured one and its dE/dP 7 meV per GPa, though a soft crystal's error per GPa can be many times that."}, "notes": ["The slopes leave out spin–orbit coupling, which can change them.", "The remaining notes are on the crystal's structure and ground state.", "With spin–orbit coupling a gap in r²SCAN+rVV10 is usually too narrow, so it needn't be nearer the real one than the gap without."], "caution": "The crystal's structure or ground state is in some doubt; see the notes after the results.", "structure": {"cell": {"a": 15.418, "b": 4.139, "c": 7.21, "beta": 116.27}, "sites": [["Sc", "4i", 0.2596, 0, 0.2782], ["Ge", "2a", 0, 0, 0], ["Te", "4i", 0.1211, 0, 0.4554], ["Te", "4i", 0.3653, 0, 0.0242]], "relaxed_in": "r²SCAN+rVV10", "starting_structure": "a calculated one from the Alexandria database"}, "values": {"gap_slope_with_pressure_meV_per_GPa": -44.7, "gap_slope_with_log_volume_eV": 1.91, "least_direct_gap_slope_with_log_volume_eV": 1.8, "hydrostatic_bulk_modulus_GPa": 42.8}, "ground_state": {"method": "r²SCAN+rVV10", "program": "dft", "energy_above_hull_meV_per_atom": 52, "band_gap_eV": 0.46, "band_gap_with_spin_orbit_eV": 0.34, "magnetic_order": "none"}, "notes_on_the_results": {"notes": ["With 2% less and more volume (steps of 0.02 in ln V), and the shape and atoms relaxed, the pressure changes by +0.89 and −0.82 GPa, which is a bulk modulus of 42.8 GPa. Each 1% of volume changes a by 0.37%, b by 0.30% and c by 0.31%, and the angles too.", "The r²SCAN+rVV10 gap changes by −38 meV when squeezed and by +39 meV when stretched, so dE/d ln V is 1.91 eV and dE/dP is −44.7 meV per GPa.", "The least direct gap changes by −38 meV when squeezed and by +35 meV when stretched, so its dE/d ln V is 1.80 eV and its dE/dP is −42.2 meV per GPa.", "The remaining notes are on the crystal's structure and ground state.", "In r²SCAN+rVV10, a gap as narrow as this crystal's is often half the real one, or less."]}, "run_times": {"this_property": ["r²SCAN+rVV10 relaxation in a fixed cell, 7 runs (7 atoms, 200 k-points): from 8 s (1 step) to 17 s (5 steps) on 16 vCPUs (AMD EPYC), summing to 97 s.", "r²SCAN+rVV10 single point with band energies, 3 runs (7 atoms, bands at 37 k-points): from 12 s to 13 s (both of those: 135 k-points) on 4 vCPUs (AMD EPYC), summing to 37 s.", "Together these used 28 vCPU-minutes."]}}